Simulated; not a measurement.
{"formula": "BaY3F11", "space_group": "Pmma", "property": "orbital make-up of the electronic states", "method": {"name": "r²SCAN, with Löwdin's projections of the states", "program": "our DFT code", "known_error": "In our tests on 61 crystals, our DFT code and VASP agreed within 0.05 eV on a centre and 1 point on a share nine times in ten, but another choice of orbitals often changes a share by 10 to 60% of itself, and typically moves a centre by 0.1 eV, or by 0.3 for an early metal's d and 0.7 for a metal's p."}, "notes": ["Our DFT code projects the states on free atoms' orbitals, made orthogonal by Löwdin's method, and our own script averages over energy, so counts and shares are approximate.", "A shell's centre is the mean energy of the middle 80% of its filled states, over all its element's atoms, and its marks are the means around their 10% and 90% points. Its count includes its share of the bonds, so a formally empty shell has one too.", "What a shell has below the lowest energy that is counted, as in the 2s bands of N, O and F, is left out, so its count can be short.", "Energies are from the valence-band top, and states are counted down to −12 eV, or −17 for Ba 5p. A shell may have gaps between its marks, so its centre is a mean and needn't be a level. Weight in a distant band can pull a mark far out, and the centre too.", "The shares of the highest filled and the lowest empty state are means over any states that are degenerate with them. Those within 0.3 eV can differ, since a flatter band nearby can outweigh that state.", "The empty d shell of Ba is projected on for the shares, and not for the counts.", "The d shells of Ba and Y are wide enough to take in part of the neighbours' states, so their weight in the filled states can be too high.", "These states are calculated without spin–orbit coupling, which would split Ba 5p.", "The remaining notes are on the crystal's structure and ground state.", "The gap of a halide in r²SCAN is typically 25 to 35% too narrow, by our tests."], "caution": "Some of these results are doubtful; see the notes after them.", "structure": {"cell": {"a": 8.695, "b": 4.372, "c": 16.075}, "sites": [["Ba", "2e", 0.25, 0, 0.4852], ["Y", "2a", 0, 0, 0], ["Y", "4i", 0.0006, 0, 0.27], ["F", "2b", 0, 0.5, 0], ["F", "2e", 0.25, 0, 0.2895], ["F", "2e", 0.25, 0, 0.7336], ["F", "2e", 0.25, 0, 0.989], ["F", "2f", 0.25, 0.5, 0.4217], ["F", "4i", 0.0217, 0, 0.1348], ["F", "4i", 0.0247, 0, 0.596], ["F", "4j", 0.0069, 0.5, 0.7351]], "relaxed_in": "r²SCAN", "starting_structure": "a calculated one from the Alexandria database"}, "values": {"filled_shells": {"Ba 5p": {"electrons_per_atom": 5.9, "centre_eV": -8.65, "lower_mark_eV": -8.9, "upper_mark_eV": -7.0}, "Y 4d": {"electrons_per_atom": 0.9, "centre_eV": -2.77, "lower_mark_eV": -3.6, "upper_mark_eV": -2.1}, "F 2p": {"electrons_per_atom": 5.6, "centre_eV": -2.04, "lower_mark_eV": -3.1, "upper_mark_eV": -1.0}}, "shares_within_0.3_eV_of_the_valence_band_top_percent": {"F 2p": 91, "Ba 5d": 3, "the rest": 6}, "shares_within_0.3_eV_of_the_conduction_band_bottom_percent": {"Ba 5d": 2, "F 2p": 1, "Y 4d": 1, "the rest": 96}, "shares_of_the_highest_filled_state_percent": {"F 2p": 92, "Ba 5d": 1, "the rest": 7}, "shares_of_the_lowest_empty_state_percent": {"Ba 5d": 1, "Y 4d": 1, "the rest": 98}}, "ground_state": {"method": "r²SCAN", "program": "our DFT code", "energy_above_hull_meV_per_atom": 150, "magnetic_order": "none"}, "notes_on_the_results": {"notes": ["The highest energy at which Ba 5p holds most of the states is −8.26 eV, and the next band begins 4.45 eV above that.", "The rest of the states lies in shells that aren't named, such as most elements' outer s, or in no orbital, as between the atoms. At the conduction-band bottom it is so large that the named shells are a poor description. Most metals' empty p shells aren't projected on, so their neighbours' counts and shares take in part of that weight.", "The remaining notes are on the crystal's structure and ground state.", "Another structure of this formula, one from the Materials Project in space group P-1, lies 102 meV per atom below the crystal."]}, "run_times": {"this_property": ["Our DFT code, r²SCAN single point with density of states, 2 runs (30 atoms, 54 k-points, 364-point k-mesh for the density of states): 52 to 55 s each on 16 vCPUs (AMD EPYC).", "Of these, the runs added for the analysis of the shells (methods run: r²SCAN) used 15 vCPU-minutes.", "Of these, the runs added for the analysis of the band edges (methods run: r²SCAN) used 14 vCPU-minutes.", "A calculation may also rest on runs that weren't added for it."]}}